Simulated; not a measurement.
{"formula": "Ca4Nb2O9", "space_group": "P-1", "property": "electric field gradients and quadrupole couplings", "method": {"name": "r²SCAN", "program": "dft", "known_error": "In our tests on 74 crystals, 83 quadrupole couplings of various elements lay typically 10% from the measured ones, and within 25% four times in five, though small ones can be far off."}, "notes": ["The gradients are for atoms at rest. Vzz is the tensor's principal value of largest size. A coupling is the size of eQVzz/h, for the isotope's tabulated quadrupole moment Q (Stone, IAEA, INDC(NDS)-0833, 2021). A site's number counts its element's sites in the structure's order.", "The remaining notes are on the crystal's structure and ground state.", "In a wide-gap oxide of Ti, V, Nb, Ta, Mo or W, the gap in r²SCAN is typically 0 to 15% below the measured edge of absorption, by our tests."], "caution": "Some of these results are doubtful; see the notes after them.", "structure": {"cell": {"a": 8.023, "b": 9.749, "c": 11.291, "alpha": 72.29, "beta": 88.52, "gamma": 66.96}, "sites": [["Ca", "1a", 0, 0, 0], ["Ca", "1b", 0, 0, 0.5], ["Ca", "2i", 0.0352, 0.3639, 0.4121], ["Ca", "2i", 0.1164, 0.3128, 0.9361], ["Ca", "2i", 0.2289, 0.0122, 0.7296], ["Ca", "2i", 0.3032, 0.9885, 0.2569], ["Ca", "2i", 0.3368, 0.3303, 0.6652], ["Ca", "2i", 0.3727, 0.6884, 0.068], ["Ca", "2i", 0.4552, 0.6294, 0.6017], ["Nb", "1d", 0.5, 0, 0], ["Nb", "1f", 0.5, 0, 0.5], ["Nb", "2i", 0.1499, 0.6742, 0.8269], ["Nb", "2i", 0.1635, 0.6838, 0.3259], ["Nb", "2i", 0.3391, 0.3406, 0.1652], ["O", "2i", 0.0525, 0.353, 0.6178], ["O", "2i", 0.0665, 0.7646, 0.1516], ["O", "2i", 0.0921, 0.8844, 0.3443], ["O", "2i", 0.1105, 0.2641, 0.1734], ["O", "2i", 0.1612, 0.8333, 0.8911], ["O", "2i", 0.1662, 0.7804, 0.6608], ["O", "2i", 0.1907, 0.4876, 0.7849], ["O", "2i", 0.1903, 0.522, 0.0213], ["O", "2i", 0.2326, 0.0874, 0.5011], ["O", "2i", 0.245, 0.4362, 0.2893], ["O", "2i", 0.2752, 0.9851, 0.0582], ["O", "2i", 0.2822, 0.5498, 0.4986], ["O", "2i", 0.3804, 0.1133, 0.8287], ["O", "2i", 0.4075, 0.6488, 0.2766], ["O", "2i", 0.4201, 0.209, 0.0431], ["O", "2i", 0.4602, 0.6008, 0.8535], ["O", "2i", 0.4705, 0.1322, 0.3094], ["O", "2i", 0.4883, 0.8306, 0.4456]], "relaxed_in": "r²SCAN", "starting_structure": "a calculated one from the Materials Project"}, "values": {"sites": {"Ca1": {"Vzz_1e21_V_per_m2": 2.61, "asymmetry": 0.71, "isotope": "43Ca", "quadrupole_coupling_size_MHz": 2.58, "highest_NQR_line_MHz": 0.523}, "Ca2": {"Vzz_1e21_V_per_m2": 1.58, "asymmetry": 0.93, "isotope": "43Ca", "quadrupole_coupling_size_MHz": 1.56, "highest_NQR_line_MHz": 0.304}, "Ca3": {"Vzz_1e21_V_per_m2": 2.49, "asymmetry": 0.93, "isotope": "43Ca", "quadrupole_coupling_size_MHz": 2.46, "highest_NQR_line_MHz": 0.478}, "Ca4": {"Vzz_1e21_V_per_m2": -3.6, "asymmetry": 0.57, "isotope": "43Ca", "quadrupole_coupling_size_MHz": 3.56, "highest_NQR_line_MHz": 0.736}, "Ca5": {"Vzz_1e21_V_per_m2": 2.72, "asymmetry": 0.68, "isotope": "43Ca", "quadrupole_coupling_size_MHz": 2.69, "highest_NQR_line_MHz": 0.548}, "Ca6": {"Vzz_1e21_V_per_m2": -3.46, "asymmetry": 0.83, "isotope": "43Ca", "quadrupole_coupling_size_MHz": 3.41, "highest_NQR_line_MHz": 0.677}, "Ca7": {"Vzz_1e21_V_per_m2": 1.51, "asymmetry": 0.55, "isotope": "43Ca", "quadrupole_coupling_size_MHz": 1.49, "highest_NQR_line_MHz": 0.31}, "Ca8": {"Vzz_1e21_V_per_m2": -3.87, "asymmetry": 0.35, "isotope": "43Ca", "quadrupole_coupling_size_MHz": 3.82, "highest_NQR_line_MHz": 0.808}, "Ca9": {"Vzz_1e21_V_per_m2": 2.14, "asymmetry": 0.13, "isotope": "43Ca", "quadrupole_coupling_size_MHz": 2.11, "highest_NQR_line_MHz": 0.451}, "Nb1": {"Vzz_1e21_V_per_m2": 18.1, "asymmetry": 0.18, "Vzz_axis": "towards a neighbouring O", "isotope": "93Nb", "quadrupole_coupling_size_MHz": 140, "highest_NQR_line_MHz": 23.2}, "Nb2": {"Vzz_1e21_V_per_m2": 18.6, "asymmetry": 0.09, "Vzz_axis": "towards a neighbouring O", "isotope": "93Nb", "quadrupole_coupling_size_MHz": 144, "highest_NQR_line_MHz": 23.9}, "Nb3": {"Vzz_1e21_V_per_m2": -19.6, "asymmetry": 0.63, "Vzz_axis": "towards a neighbouring O", "isotope": "93Nb", "quadrupole_coupling_size_MHz": 152, "highest_NQR_line_MHz": 24.5}, "Nb4": {"Vzz_1e21_V_per_m2": 17.3, "asymmetry": 0.09, "Vzz_axis": "towards a neighbouring O", "isotope": "93Nb", "quadrupole_coupling_size_MHz": 134, "highest_NQR_line_MHz": 22.3}, "Nb5": {"Vzz_1e21_V_per_m2": -7.19, "asymmetry": 0.89, "Vzz_axis": "at 14° to its shortest bond (to O)", "isotope": "93Nb", "quadrupole_coupling_size_MHz": 55.7, "highest_NQR_line_MHz": 8.64}, "O1": {"Vzz_1e21_V_per_m2": 2.1, "asymmetry": 0.5, "isotope": "17O", "quadrupole_coupling_size_MHz": 1.3, "highest_NQR_line_MHz": 0.373}, "O2": {"Vzz_1e21_V_per_m2": 1.61, "asymmetry": 0.81, "isotope": "17O", "quadrupole_coupling_size_MHz": 0.998, "highest_NQR_line_MHz": 0.272}, "O3": {"Vzz_1e21_V_per_m2": -0.83, "asymmetry": 0.64, "isotope": "17O", "quadrupole_coupling_size_MHz": 0.516, "highest_NQR_line_MHz": 0.145}, "O4": {"Vzz_1e21_V_per_m2": -2.56, "asymmetry": 0.73, "isotope": "17O", "quadrupole_coupling_size_MHz": 1.58, "highest_NQR_line_MHz": 0.438}, "O5": {"Vzz_1e21_V_per_m2": -1.89, "asymmetry": 0.72, "isotope": "17O", "quadrupole_coupling_size_MHz": 1.17, "highest_NQR_line_MHz": 0.324}, "O6": {"Vzz_1e21_V_per_m2": 2.01, "asymmetry": 0.14, "isotope": "17O", "quadrupole_coupling_size_MHz": 1.24, "highest_NQR_line_MHz": 0.371}, "O7": {"Vzz_1e21_V_per_m2": 2.58, "asymmetry": 0.69, "isotope": "17O", "quadrupole_coupling_size_MHz": 1.6, "highest_NQR_line_MHz": 0.445}, "O8": {"Vzz_1e21_V_per_m2": 2.01, "asymmetry": 0.67, "isotope": "17O", "quadrupole_coupling_size_MHz": 1.24, "highest_NQR_line_MHz": 0.347}, "O9": {"Vzz_1e21_V_per_m2": 2.99, "asymmetry": 0.35, "isotope": "17O", "quadrupole_coupling_size_MHz": 1.85, "highest_NQR_line_MHz": 0.541}, "O10": {"Vzz_1e21_V_per_m2": -1.96, "asymmetry": 0.86, "isotope": "17O", "quadrupole_coupling_size_MHz": 1.21, "highest_NQR_line_MHz": 0.329}, "O11": {"Vzz_1e21_V_per_m2": 3.41, "asymmetry": 0.2, "isotope": "17O", "quadrupole_coupling_size_MHz": 2.11, "highest_NQR_line_MHz": 0.628}, "O12": {"Vzz_1e21_V_per_m2": 2.45, "asymmetry": 0.54, "isotope": "17O", "quadrupole_coupling_size_MHz": 1.51, "highest_NQR_line_MHz": 0.432}, "O13": {"Vzz_1e21_V_per_m2": 2.34, "asymmetry": 0.52, "isotope": "17O", "quadrupole_coupling_size_MHz": 1.45, "highest_NQR_line_MHz": 0.415}, "O14": {"Vzz_1e21_V_per_m2": 2.48, "asymmetry": 0.17, "isotope": "17O", "quadrupole_coupling_size_MHz": 1.54, "highest_NQR_line_MHz": 0.458}, "O15": {"Vzz_1e21_V_per_m2": 2.41, "asymmetry": 0.37, "isotope": "17O", "quadrupole_coupling_size_MHz": 1.49, "highest_NQR_line_MHz": 0.435}, "O16": {"Vzz_1e21_V_per_m2": 1.52, "asymmetry": 0.85, "isotope": "17O", "quadrupole_coupling_size_MHz": 0.944, "highest_NQR_line_MHz": 0.256}, "O17": {"Vzz_1e21_V_per_m2": 3.04, "asymmetry": 0.99, "isotope": "17O", "quadrupole_coupling_size_MHz": 1.88, "highest_NQR_line_MHz": 0.499}, "O18": {"Vzz_1e21_V_per_m2": 2.27, "asymmetry": 0.26, "isotope": "17O", "quadrupole_coupling_size_MHz": 1.4, "highest_NQR_line_MHz": 0.415}}}, "ground_state": {"method": "r²SCAN", "program": "dft", "energy_above_hull_meV_per_atom": 22, "magnetic_order": "none"}, "notes_on_the_results": {"notes": ["By Löwdin's projections, Nb1's d orbitals hold 3.08 electrons, and dxy + dx²−y² − (dxz + dyz)/2 − dz² is +0.10, with z along the axis of Vzz; Nb2's d orbitals hold 3.05 electrons, and dxy + dx²−y² − (dxz + dyz)/2 − dz² is +0.12, with z along the axis of Vzz; Nb3's d orbitals hold 3.09 electrons, and dxy + dx²−y² − (dxz + dyz)/2 − dz² is −0.11, with z along the axis of Vzz. These counts move charge from anions to cations, so they compare only between sites with like neighbours, and to about 0.03 electron. A positive imbalance makes Vzz more positive, but uneven p orbitals, which aren't counted, often outweigh it.", "Where the asymmetry is near 1, Vzz's sign and axis say little.", "The remaining notes are on the crystal's structure and ground state.", "The crystal lies 22 meV per atom above another structure of this formula, one from the Materials Project in space group P2_1/c."]}, "run_times": {"this_property": ["r²SCAN single point with electric field gradients (60 atoms, 60 k-points): 39 s on 16 vCPUs (Intel Xeon).", "r²SCAN single point (60 atoms, 60 k-points): 75 s on 16 vCPUs (Intel Xeon).", "Together these used 30 vCPU-minutes."]}}